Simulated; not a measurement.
{"formula": "NbCo5", "space_group": "F-43m", "property": "magnetocrystalline anisotropy and orbital moments", "method": {"name": "r²SCAN with spin–orbit coupling, by second variation with a local stand-in for r²SCAN's exchange–correlation kernel in the spins' response", "program": "dft", "known_error": "We haven't tested its orbital moments against measurements."}, "notes": ["Orbital moments are means over a site's atoms, within atomic spheres, in second variation, and positive where parallel to the atom's spin.", "The finest k-mesh has 512 points, with 52 empty bands and a smearing of 0.1 eV.", "An element's sites are numbered as they come in the structure.", "The remaining notes are on the crystal's structure and ground state.", "r²SCAN puts the magnetic metals Cr, Fe and Co too low in energy beside many of their compounds, so one that has been made can seem unstable, most of all where that element is among its competing phases.", "r²SCAN can give a metal moments that are too large, or that the real one lacks, and can choose the wrong order."], "values": {"anisotropy_constant_MJ_per_m3": null, "spin_magnetisation_T": 1.22, "orbital_moments_μB": {"spins along a": {"Nb": -0.014, "Co1": 0.073, "Co2": 0.065}}}, "structure": {"cell": {"a": 6.603}, "sites": [["Nb", "4a", 0, 0, 0], ["Co", "4c", 0.25, 0.25, 0.25], ["Co", "16e", 0.6242, 0.6242, 0.6242]], "relaxed_in": "r²SCAN", "starting_structure": "a calculated one from the Alexandria database"}, "ground_state": {"method": "r²SCAN", "program": "dft", "energy_above_hull_meV_per_atom": 47, "magnetic_order": "ferrimagnetic"}, "notes_on_the_results": {"notes": ["Spin–orbit coupling is added to the collinear state by second variation. In r²SCAN the spin moments within atomic spheres are Nb −0.53, Co1 1.81, Co2 1.76 μB.", "The crystal and its order are cubic, so to second order in the coupling no direction is favoured. The fourth-order constant that is left isn't calculated. In a metal it is usually some hundredths of a MJ/m³, but can be much more where an atom has a large orbital moment."]}, "run_times": {"this_property": ["r²SCAN single point with force-theorem magnetic anisotropy (6 atoms, 8×8×8 k-mesh, spin-polarised): 54 s on 4 vCPUs (Intel Xeon)."]}}